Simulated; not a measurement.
{"formula": "C22H38O6", "space_group": "P1", "property": "effective masses", "method": {"name": "r²SCAN+rVV10 without spin–orbit coupling or phonons, as the bare bands' conductivity masses, averaged over each edge's carriers at 300 K", "program": "The DFT code and BoltzTraP2 26.3.1"}, "notes": ["A carrier's mass is the harmonic mean over directions.", "The distance to the next band is the least at one k-point, among the states within 0.1 eV of the edge.", "A density-of-states mass gives the effective density of states at 300 K, and can lie under the conductivity mass where a band isn't parabolic.", "Values are capped at 50 mₑ. A heavier mass is only rough, and the interpolation's noise can make it far too light.", "Coordinates of k are in the reciprocal axes of the conventional cell.", "The remaining notes are on the crystal's structure and ground state.", "In a crystal of molecules, the gap in r²SCAN+rVV10 was typically 35 to 45% narrower than by G₀W₀ in our tests."], "structure": {"cell": {"a": 4.582, "b": 5.483, "c": 20.772, "alpha": 88.06, "beta": 84.67, "gamma": 78.47}, "sites": [["C", "1a", 0, 0, 0], ["C", "1a", 0.0306, 0.8173, 0.5818], ["C", "1a", 0.0433, 0.5685, 0.0726], ["C", "1a", 0.132, 0.9431, 0.6368], ["C", "1a", 0.1544, 0.4629, 0.5029], ["C", "1a", 0.1702, 0.7643, 0.9674], ["C", "1a", 0.2094, 0.5554, 0.0163], ["C", "1a", 0.2725, 0.6091, 0.5522], ["C", "1a", 0.2742, 0.1218, 0.4189], ["C", "1a", 0.3928, 0.2613, 0.4697], ["C", "1a", 0.3927, 0.7819, 0.3345], ["C", "1a", 0.5122, 0.9218, 0.3851], ["C", "1a", 0.5104, 0.4348, 0.2519], ["C", "1a", 0.5548, 0.5023, 0.7832], ["C", "1a", 0.5964, 0.2997, 0.8338], ["C", "1a", 0.6306, 0.5808, 0.301], ["C", "1a", 0.6424, 0.1012, 0.1676], ["C", "1a", 0.7256, 0.484, 0.7275], ["C", "1a", 0.7515, 0.2283, 0.2213], ["C", "1a", 0.7766, 0.0642, 0.8037], ["C", "1a", 0.7984, 0.787, 0.09], ["C", "1a", 0.9733, 0.2652, 0.7124], ["H", "1a", 0.0525, 0.7144, 0.9277], ["H", "1a", 0.052, 0.5923, 0.466], ["H", "1a", 0.0754, 0.4183, 0.1082], ["H", "1a", 0.0918, 0.0368, 0.4414], ["H", "1a", 0.1841, 0.3259, 0.6971], ["H", "1a", 0.1421, 0.0615, 0.0331], ["H", "1a", 0.1945, 0.808, 0.6758], ["H", "1a", 0.1742, 0.2557, 0.3827], ["H", "1a", 0.2106, 0.6974, 0.3575], ["H", "1a", 0.3289, 0.0239, 0.621], ["H", "1a", 0.2922, 0.9145, 0.2981], ["H", "1a", 0.3657, 0.4816, 0.5904], ["H", "1a", 0.3264, 0.3545, 0.2755], ["H", "1a", 0.3817, 0.3926, 0.0038], ["H", "1a", 0.3773, 0.2627, 0.8528], ["H", "1a", 0.3827, 0.6674, 0.7935], ["H", "1a", 0.4591, 0.6877, 0.5292], ["H", "1a", 0.4133, 0.5627, 0.2141], ["H", "1a", 0.4911, 0.1286, 0.5063], ["H", "1a", 0.4515, 0.0159, 0.1852], ["H", "1a", 0.5528, 0.8595, 0.9734], ["H", "1a", 0.5764, 0.345, 0.4471], ["H", "1a", 0.6123, 0.7882, 0.4213], ["H", "1a", 0.5697, 0.2361, 0.1292], ["H", "1a", 0.6459, 0.5314, 0.9008], ["H", "1a", 0.5854, 0.7287, 0.1045], ["H", "1a", 0.6361, 0.9875, 0.7733], ["H", "1a", 0.6947, 1.0066, 0.3625], ["H", "1a", 0.6954, 0.6309, 0.691], ["H", "1a", 0.7341, 0.4513, 0.3377], ["H", "1a", 0.8103, 0.6649, 0.2767], ["H", "1a", 0.8308, 0.0899, 0.2583], ["H", "1a", 0.8534, 0.9261, 0.8406], ["H", "1a", 0.8338, 0.7413, 0.5993], ["H", "1a", 0.9448, 0.3062, 0.2022], ["H", "1a", 0.9283, 0.1468, 0.9649], ["H", "1a", 0.958, 0.9567, 0.5445], ["H", "1a", 0.9741, 0.3791, 0.527], ["O", "1a", 0.0396, 0.1095, 0.7664], ["O", "1a", 0.4493, 0.8088, 0.9383], ["O", "1a", 0.7509, 0.368, 0.8854], ["O", "1a", 0.734, 0.9511, 0.0362], ["O", "1a", 0.8924, 0.1357, 0.6608], ["O", "1a", 0.882, 0.9117, 0.1412]], "relaxed_in": "r²SCAN+rVV10", "starting_structure": "a measured one from the Crystallography Open Database"}, "values": {"electron_mass_mₑ": 5.1, "electron_masses_by_direction_mₑ": {"at 7° from the normal to the bc plane": 2.0, "at 4° from b": 11, "normal to the ab plane": "over 50"}, "electron_density_of_states_mass_mₑ": 4.2, "effective_density_of_conduction_states_at_300_K_per_cm3": 2.2e+20, "conduction_bottom_at": "zone-boundary point k = (0, 0.5, 0)", "distance_to_the_next_conduction_band_eV": 0.74, "hole_mass_mₑ": 7.4, "hole_masses_by_direction_mₑ": {"at 4° from a": 3.0, "at 4° from the normal to the ac plane": 13, "normal to the ab plane": "over 50"}, "hole_density_of_states_mass_mₑ": 4.9, "effective_density_of_valence_states_at_300_K_per_cm3": 2.8e+20, "valence_top_at": "zone-boundary point k = (0.5, 0, 0.5)", "distance_to_the_next_valence_band_eV": 0.12}, "ground_state": {"method": "r²SCAN+rVV10", "program": "dft", "energy_above_hull_meV_per_atom": 156, "magnetic_order": "none"}, "notes_on_the_results": {"notes": ["Electrons, whose edge lies at the zone-boundary point k = (0, 0.5, 0): 2.02 mₑ at 7° from the normal to the bc plane, 10.8 at 4° from b and over 100000 normal to the ab plane, with a harmonic mean of 5.09. Their density-of-states mass, with all bands and valleys, is 4.24 mₑ. At the edge's own wavevector, the next band lies 0.76 eV higher. Among the states within 0.1 eV of the edge, that vertical distance falls to about 0.74 eV.", "Holes, whose edge lies at the zone-boundary point k = (0.5, 0, 0.5): 3.02 mₑ at 4° from a, 13.4 at 4° from the normal to the ac plane and over 100000 normal to the ab plane, with a harmonic mean of 7.40. Their density-of-states mass, with all bands and valleys, is 4.94 mₑ. At the edge's own wavevector, the next band lies 0.23 eV lower. Among the states within 0.1 eV of the edge, that vertical distance falls to about 0.12 eV."], "on_the_method": {"known_error": "We have no test on crystals of molecules or on bands as narrow as its electrons' and holes', whose masses depend strongly on the functional, and whose real carriers often hop as small polarons."}}, "run_times": {"this_property": ["r²SCAN+rVV10 single point with band energies, 5 runs (66 atoms, 24 k-points): from 15 s (bands at 1 k-point) to 70 s (bands at 320 k-points) on 16 vCPUs (AMD EPYC), summing to 4.1 min.", "BoltzTraP2, band interpolation and Boltzmann transport (66 atoms, 4 bands, 321 irreducible k-points): 3 s on 4 vCPUs (AMD EPYC).", "Together these used 66 vCPU-minutes."]}}